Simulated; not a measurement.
{"formula": "TiV2Ga", "space_group": "Ama2", "property": "relaxed structure and formation energy", "method": {"name": "r²SCAN", "program": "dft", "known_error": "On magnetic metals in our tests, it missed measured formation enthalpies by 0.08 eV per atom and volumes by 2% on average. Its competing phases and elements may have used any of our builds. Put on one zero, their energies agreed within 0.13 meV per atom in nine of ten, but about one magnetic run in fifty ended in another state."}, "notes": ["A learned potential took the relaxation's first steps, and DFT finished it. No distortion of lower symmetry was looked for, except any that an order of spins or orbitals brings, so the crystal may be unstable against one.", "The hull is built from a list of measured and predicted phases of these elements, in the same method. Most of those were relaxed by a learned potential and then loosely by DFT, which in a few left the potential's cell as it was.", "In our tests the cohesive energies of 22 transition metals missed by 0.4 eV per atom on average, and a compound carries its elements' errors in proportion.", "The states at the Fermi level are averaged over about 0.1 eV.", "A label such as V1 counts that element's sites, in the structure's order.", "The formation energy is relative to ω-Ti (lower in r²SCAN than its usual form), bcc V and α-Ga.", "r²SCAN can give a metal moments that are too large, or that the real one lacks, and can choose the wrong order."], "caution": "Some of these results are doubtful; see the notes after them.", "structure": {"cell": {"a": 4.871, "b": 6.969, "c": 6.968}, "sites": [["Ti", "4b", 0.25, 0.129, 0], ["V", "4a", 0, 0, 0.3784], ["V", "4b", 0.25, 0.3786, 0.2544], ["Ga", "4b", 0.25, 0.2476, 0.6262]], "relaxed_in": "r²SCAN", "before_relaxation": {"source": "a calculated one from the Open Quantum Materials Database", "space_group": "Ama2", "cell": {"a": 4.857, "b": 6.887, "c": 6.859}, "sites": [["Ti", "4b", 0.25, 0.1301, 0], ["V", "4a", 0, 0, 0.3863], ["V", "4b", 0.25, 0.378, 0.2472], ["Ga", "4b", 0.25, 0.2499, 0.6273]]}}, "values": {"formation_energy_eV_per_atom": -0.275, "energy_above_hull_meV_per_atom": 44, "cohesive_energy_eV_per_atom": 4.49, "band_gap_eV": 0.0, "states_at_fermi_level_per_eV_per_atom": 0.79, "unenhanced_sommerfeld_coefficient_mJ_per_K2_per_mol_of_atoms": 1.86, "density_g_per_cm3": 6.16, "volume_Å3_per_atom": 14.78, "magnetic_order": "antiferromagnetic", "kind_of_order_is_decided_in_this_method": true, "net_moment_μB_per_formula_unit": 0.0, "dimensions_of_bonding": 3, "is_polar": true, "nearest_neighbours_Å": {"Ti–V": 2.44, "V–V": 2.44, "V–Ga": 2.72}, "neighbours": {"Ti": "8 V (2 at 2.44 to 2.48 and 6 at 2.98 to 3.04 Å), 4 Ga (3 at 2.73 and 1 at 2.80 Å) and 2 Ti at 3.03 Å", "V1": "6 V (2 at 2.44, 2 at 3.01 and 2 at 3.03 Å), 4 Ga (2 at 2.73 and 2 at 2.77 Å) and 4 Ti (2 at 2.98 and 2 at 3.04 Å)", "V2": "4 Ti (1 at 2.44, 1 at 2.48 and 2 at 2.98 Å), 4 Ga (1 at 2.72, 2 at 2.74 and 1 at 2.75 Å) and 6 V (2 at 2.97, 2 at 3.01 and 2 at 3.03 Å)", "Ga": "8 V at 2.72 to 2.77 Å and 4 Ti (3 at 2.73 and 1 at 2.80 Å) [icosahedron]"}, "lowest_mixture_of_other_formulas": [{"formula": "Ti3VGa2", "space_group": "P-3m1", "share_of_atoms": 0.5, "formation_energy_eV_per_atom": -0.447, "structure_is_by_analogy": true}, {"formula": "V7Ga", "space_group": "F4_132", "share_of_atoms": 0.333, "formation_energy_eV_per_atom": -0.147, "structure_is_from": "our own calculations"}, {"formula": "V3Ga", "space_group": "Fm-3m", "share_of_atoms": 0.167, "formation_energy_eV_per_atom": -0.278, "structure_is_from": "our own calculations"}], "energy_above_that_mixture_meV_per_atom": 44}, "notes_on_the_results": {"notes": ["Another structure of this formula, one from Alexandria in space group Cmcm, lies 9 meV per atom above the crystal.", "In its magnetic order, a distortion strains the crystal by up to 1.6% and shifts atoms by up to 0.05 Å, which is averaged out in the structure that is given."]}, "run_times": {"relaxation_and_ground_state": ["The learned potential PET-OMat, first guess at the structure, which DFT may not use (8 atoms): 11 s on 4 vCPUs (Intel Xeon).", "r²SCAN single point, 9 runs (8 atoms): from 6 s (250 k-points, light settings) to 37 s (250 k-points, spin-polarised, light settings) on 4 vCPUs (AMD EPYC), summing to 2.8 min.", "r²SCAN single point, 11 runs (spin-polarised): from 9 s (16 atoms, 144 k-points, light settings) to 71 s (16 atoms, 396 k-points) on 16 vCPUs (AMD EPYC), summing to 4.4 min.", "r²SCAN relaxation, 3 runs (spin-polarised): from 22 s (8 atoms, 320 k-points, 6 steps) to 59 s (16 atoms, 160 k-points, 7 steps) on 16 vCPUs (AMD EPYC), summing to 1.7 min.", "r²SCAN single point with band energies (16 atoms, 396 k-points, bands at 273 k-points, spin-polarised): 1.8 min on 16 vCPUs (AMD EPYC).", "Together these used 2.3 vCPU-hours."]}}